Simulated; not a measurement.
{"formula": "RbCu2Br3", "space_group": "Cmcm", "property": "orbital make-up of the electronic states", "method": {"name": "r²SCAN+rVV10, with Löwdin's projections of the states", "program": "our DFT code", "known_error": "In our tests on 61 crystals, our DFT code and VASP agreed within 0.05 eV on a centre and 1 point on a share nine times in ten, but another choice of orbitals often changes a share by 10 to 60% of itself, and typically moves a centre by 0.1 eV, or by 0.3 for an early metal's d and 0.7 for a metal's p."}, "notes": ["Our DFT code projects the states on free atoms' orbitals, made orthogonal by Löwdin's method, and our own script averages over energy, so counts and shares are approximate.", "A shell's centre is the mean energy of the middle 80% of its filled states, over all its element's atoms, and its marks are the means around their 10% and 90% points. Its count includes its share of the bonds, so a formally empty shell has one too.", "Energies are from the valence-band top, and states are counted down to −12 eV, or −17 for Rb 4p and Br 4p. A shell may have gaps between its marks, so its centre is a mean and needn't be a level. Weight in a distant band can pull a mark far out, and the centre too.", "The shares of the highest filled and the lowest empty state are means over any states that are degenerate with them. Those within 0.3 eV can differ, since a flatter band nearby can outweigh that state.", "These states are calculated without spin–orbit coupling, which would split Br 4p and Rb 4p.", "The remaining notes are on the crystal's structure and ground state.", "r²SCAN binds monovalent Cu in halides too weakly against divalent Cu and the metal, by 0.3 to 0.5 eV for each Cu atom in our tests against measurement. So it makes the real CuCl, CuBr and CuI unstable, and halides with less Cu too stable.", "r²SCAN+rVV10 puts Cu's and Ag's filled d levels too high, so such a compound's gap is typically 1 to 2 eV too narrow, and can close."], "caution": "Some of these results are doubtful; see the notes after them.", "values": {"filled_shells": {"Rb 4p": {"electrons_per_atom": 6.0, "centre_eV": -10.94, "lower_mark_eV": -11.0, "upper_mark_eV": -10.9}, "Cu 3d": {"electrons_per_atom": 9.9, "centre_eV": -1.05, "lower_mark_eV": -3.1, "upper_mark_eV": -0.2}, "Br 4p": {"electrons_per_atom": 5.6, "centre_eV": -3.57, "lower_mark_eV": -5.1, "upper_mark_eV": -0.9}}, "shares_within_0.3_eV_of_the_valence_band_top_percent": {"Cu 3d": 75, "Br 4p": 24, "the rest": 1}, "shares_within_0.3_eV_of_the_conduction_band_bottom_percent": {"Br 4p": 12, "Cu 3d": 3, "the rest": 86}, "shares_of_the_highest_filled_state_percent": {"Cu 3d": 68, "Br 4p": 31, "the rest": 1}, "shares_of_the_lowest_empty_state_percent": {"Br 4p": 9, "Cu 3d": 3, "the rest": 89}}, "structure": {"cell": {"a": 10.051, "b": 12.448, "c": 5.197}, "sites": [["Rb", "4c", 0, 0.1964, 0.25], ["Cu", "8e", 0.3294, 0, 0], ["Br", "4c", 0, 0.6115, 0.25], ["Br", "8g", 0.2089, 0.8691, 0.25]], "relaxed_in": "r²SCAN+rVV10", "starting_structure": "a calculated one from the Materials Project"}, "ground_state": {"method": "r²SCAN+rVV10", "program": "our DFT code", "energy_above_hull_meV_per_atom": 5, "magnetic_order": "none"}, "notes_on_the_results": {"notes": ["The highest energy at which Rb 4p holds most of the states is −10.86 eV, and the next band begins 5.05 eV above that.", "The rest of the states lies in shells that aren't named, such as most elements' outer s, or in no orbital, as between the atoms. At the conduction-band bottom it is so large that the named shells are a poor description. Most metals' empty p shells aren't projected on, so their neighbours' counts and shares take in part of that weight."]}, "run_times": {"this_property": ["Our DFT code, r²SCAN+rVV10 single point with density of states (12 atoms, 80 k-points, 539-point k-mesh for the density of states): 19 s on 16 vCPUs (AMD EPYC)."]}}